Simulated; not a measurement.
{"material": "amorphous GeO₂ on 4H-SiC", "family": "amorphous insulators on GaN and silicon carbide", "design": {"channel": "4H-SiC", "host": "Ge", "guest": null, "share": 0.3, "nitrogen": 0}, "what": "one cell of amorphous GeO₂", "formula": "Ge38O76", "method": "Quenched from the melt with the learned potential PET-MAD, which also gave the vibrations, and relaxed with its cell in r²SCAN (our DFT code). The gap with vibrations is from one snapshot, so its difference from the gap at rest is noisy. A gap is at Γ. It passes over one filled level for every 20 anions, and up to as many empty ones that are spread over fewer than ten atoms. The optical permittivity is from r²SCAN in VASP.", "check_against_measurements": {"summary": "Barriers for holes were compared with 18 photoemission values from three groups, mostly of simple oxides on GaN. A change of insulator within one group's values was 0.63 eV off, against 1.03 eV for predicting no change, but among the metal oxides alone it was hardly better than predicting no change. Barriers for electrons failed the same check (1.6 eV off, no better than no change), and oxynitrides, the interface's own dipole and the other properties are unchecked.", "properties": {"barrier for holes": {"bar": "missed, with an error in a change of 0.63 eV, where 0.5 was allowed and predicting no change gives 1.03", "least_change_taken_as_resolved": "0.65 eV"}}, "failed": {"barrier for electrons": "an error in a change of 1.63 eV, against a bar of 0.50 and 1.60 for predicting no change"}}, "known_limit": "Against 12 measured cases on GaN and SiC, ten of this method's conduction edges were within about 0.8 eV, as often high as low. MgO's was about 3 eV too low, and that of an oxide of Al and Ti 1.5 eV too high. So a change in the barrier for electrons between insulators was no better than predicting none.", "caveats": ["By our own rule, a cell is partly crystallised if its cations' strongest Bragg peak is over half a perfect crystal's. Glassy ones have 0.15 to 0.4 of it, and some lie between.", "The hybrid's gaps of these glasses can miss those of real films by about 2 eV either way. Silica's is 9.9 eV against a measured 8.9 (Afanas'ev and Stesmans, 2000), and MgO's barriers on GaN are 2.3 eV for holes and 0.1 for electrons, against a measured 1.2 and 2.8 (Supardan and colleagues, 2019)."], "quench_ps": 14.7, "partly_crystallised": false, "density_g_cm3": 3.577, "optical_permittivity_zz": 2.585, "gap_ev": {"r2scan": 3.616, "hse06": 4.833, "dielectric_dependent_pbe0": 7.052, "dielectric_dependent_pbe0_with_vibrations": 6.702}, "cations": {"Ge": {"anions_around": 4.105, "median_bond_angstrom": 1.751}}, "largest_force_left_ev_angstrom": 0.059, "structure_from_learned_potential": {"lattice_angstrom": [[12.229, 0.0, 0.0], [0.0, 12.229, 0.0], [0.0, 0.0, 12.229]], "sites_fractional": [["Ge", 0.0208, 0.0491, 0.4019], ["Ge", 0.6095, 0.9965, 0.9438], ["Ge", 0.0467, 0.3618, 0.8431], ["Ge", 0.1604, 0.8804, 0.5315], ["Ge", 0.9202, 0.2613, 0.4649], ["O", 0.7499, 0.5143, 0.1394], ["O", 0.64, 0.1027, 0.3469], ["O", 0.4028, 0.4478, 0.8347], ["Ge", 0.6516, 0.0802, 0.6836], ["O", 0.571, 0.7178, 0.1087], ["O", 0.14, 0.5939, 0.1377], ["O", 0.4739, 0.253, 0.4171], ["Ge", 0.8691, 0.5525, 0.2065], ["O", 0.2537, 0.4497, 0.263], ["O", 0.6536, 0.3323, 0.2892], ["O", 0.0546, 0.0072, 0.845], ["O", 0.6843, 0.9609, 0.8232], ["O", 0.5343, 0.8886, 0.2993], ["O", 0.1881, 0.3578, 0.8255], ["Ge", 0.8945, 0.7948, 0.9584], ["O", 0.6284, 0.146, 0.5593], ["Ge", 0.3878, 0.7599, 0.5961], ["Ge", 0.1825, 0.5715, 0.2752], ["Ge", 0.2644, 0.7986, 0.218], ["O", 0.6578, 0.9345, 0.061], ["O", 0.8129, 0.6159, 0.7243], ["O", 0.5144, 0.0557, 0.7168], ["O", 0.0106, 0.7122, 0.9755], ["O", 0.9684, 0.2509, 0.7925], ["Ge", 0.8533, 0.4982, 0.7913], ["O", 0.876, 0.8325, 0.8214], ["Ge", 0.8159, 0.9037, 0.5181], ["Ge", 0.676, 0.6279, 0.6828], ["O", 0.8966, 0.992, 0.4472], ["O", 0.4453, 0.6495, 0.9307], ["O", 0.9673, 0.3927, 0.4775], ["O", 0.7509, 0.9674, 0.6378], ["Ge", 0.9593, 0.526, 0.4301], ["O", 0.7704, 0.7419, 0.0036], ["Ge", 0.3489, 0.4432, 0.155], ["O", 0.5901, 0.6645, 0.3544], ["Ge", 0.0553, 0.7062, 0.1127], ["O", 0.4134, 0.5697, 0.1516], ["Ge", 0.5097, 0.5315, 0.8797], ["Ge", 0.2716, 0.4565, 0.8914], ["O", 0.2658, 0.6951, 0.6566], ["O", 0.9931, 0.4766, 0.7768], ["O", 0.2635, 0.6853, 0.3076], ["O", 0.2847, 0.4158, 0.0294], ["Ge", 0.0171, 0.3489, 0.1141], ["Ge", 0.7585, 0.8604, 0.7473], ["O", 0.6356, 0.1343, 0.9638], ["O", 0.5857, 0.4678, 0.9842], ["O", 0.4323, 0.8317, 0.7159], ["O", 0.6586, 0.7686, 0.7062], ["O", 0.9303, 0.2322, 0.1213], ["Ge", 0.4237, 0.9037, 0.3955], ["O", 0.8631, 0.1083, 0.9484], ["O", 0.0859, 0.0812, 0.0484], ["O", 0.7351, 0.8001, 0.2339], ["O", 0.7842, 0.3859, 0.7354], ["O", 0.7132, 0.8367, 0.4543], ["O", 0.2939, 0.0133, 0.7862], ["O", 0.1228, 0.2704, 0.1794], ["O", 0.05, 0.6931, 0.7298], ["O", 0.2102, 0.5849, 0.8688], ["O", 0.8462, 0.228, 0.3484], ["O", 0.0707, 0.7732, 0.5021], ["Ge", 0.7249, 0.4535, 0.0116], ["Ge", 0.5402, 0.1306, 0.4464], ["Ge", 0.6364, 0.7983, 0.3392], ["O", 0.8453, 0.5513, 0.3472], ["O", 0.1986, 0.8146, 0.8509], ["O", 0.9715, 0.451, 0.199], ["O", 0.9369, 0.5965, 0.5503], ["O", 0.8757, 0.8114, 0.6126], ["O", 0.1285, 0.8178, 0.1682], ["Ge", 0.6837, 0.8012, 0.1015], ["Ge", 0.8412, 0.2559, 0.7203], ["Ge", 0.544, 0.594, 0.4702], ["Ge", 0.7614, 0.1781, 0.0243], ["O", 0.436, 0.035, 0.4537], ["O", 0.9291, 0.6797, 0.1786], ["O", 0.0838, 0.5669, 0.3758], ["O", 0.4763, 0.954, 0.9154], ["O", 0.767, 0.3183, 0.9972], ["O", 0.1375, 0.9777, 0.4313], ["O", 0.9303, 0.9124, 0.0307], ["O", 0.3434, 0.7826, 0.0985], ["O", 0.74, 0.1437, 0.1603], ["O", 0.4977, 0.4739, 0.4081], ["Ge", 0.5172, 0.3575, 0.3297], ["Ge", 0.1884, 0.6918, 0.7753], ["Ge", 0.9819, 0.0293, 0.9653], ["Ge", 0.989, 0.7157, 0.6043], ["O", 0.7384, 0.1647, 0.7606], ["O", 0.2985, 0.8557, 0.5178], ["O", 0.4467, 0.6268, 0.5713], ["O", 0.0376, 0.1799, 0.4538], ["O", 0.4445, 0.3502, 0.205], ["O", 0.0306, 0.395, 0.9819], ["O", 0.4829, 0.8113, 0.4897], ["Ge", 0.1693, 0.9415, 0.7903], ["Ge", 0.7191, 0.2046, 0.2863], ["O", 0.0123, 0.0505, 0.26], ["O", 0.6646, 0.5793, 0.5507], ["Ge", 0.4271, 0.9583, 0.7791], ["O", 0.8157, 0.5232, 0.9264], ["Ge", 0.0435, 0.1492, 0.1655], ["Ge", 0.4403, 0.6825, 0.0705], ["O", 0.5975, 0.5505, 0.7716], ["O", 0.856, 0.2188, 0.584], ["O", 0.3144, 0.9044, 0.2985], ["O", 0.1172, 0.9297, 0.6575]]}, "structure_after_r2scan": {"lattice_angstrom": [[11.997, -0.094, -0.257], [-0.094, 12.522, -0.143], [-0.257, -0.143, 12.294]], "sites_fractional": [["Ge", 0.0094, 0.0535, 0.4231], ["Ge", 0.6258, 0.0042, 0.9381], ["Ge", 0.0424, 0.358, 0.8392], ["Ge", 0.1489, 0.8791, 0.5413], ["Ge", 0.9159, 0.2723, 0.4682], ["O", 0.7414, 0.5135, 0.1386], ["O", 0.627, 0.1141, 0.333], ["O", 0.3972, 0.4509, 0.8268], ["Ge", 0.6543, 0.0674, 0.6742], ["O", 0.56, 0.7489, 0.1118], ["O", 0.1395, 0.5914, 0.1372], ["O", 0.478, 0.2616, 0.4229], ["Ge", 0.8669, 0.5489, 0.2057], ["O", 0.2629, 0.4538, 0.256], ["O", 0.6583, 0.3396, 0.3014], ["O", 0.069, 0.0078, 0.8632], ["O", 0.6902, 0.962, 0.8145], ["O", 0.5462, 0.8983, 0.3093], ["O", 0.1847, 0.3622, 0.8202], ["Ge", 0.8942, 0.7947, 0.9594], ["O", 0.6353, 0.1296, 0.5492], ["Ge", 0.3821, 0.7658, 0.5943], ["Ge", 0.1902, 0.5704, 0.2732], ["Ge", 0.2674, 0.7904, 0.2196], ["O", 0.6788, 0.9433, 0.0541], ["O", 0.8102, 0.6028, 0.7185], ["O", 0.5145, 0.0504, 0.7059], ["O", 0.0076, 0.71, 0.9791], ["O", 0.9665, 0.2511, 0.7759], ["Ge", 0.8446, 0.4957, 0.7991], ["O", 0.8789, 0.8307, 0.8235], ["Ge", 0.8169, 0.887, 0.5178], ["Ge", 0.6707, 0.6264, 0.679], ["O", 0.8864, 0.98, 0.4464], ["O", 0.4553, 0.6479, 0.9291], ["O", 0.9951, 0.3853, 0.4445], ["O", 0.7471, 0.9517, 0.6304], ["Ge", 0.9723, 0.5205, 0.4259], ["O", 0.7656, 0.7456, 0.0002], ["Ge", 0.3579, 0.4464, 0.1506], ["O", 0.5699, 0.6714, 0.3425], ["Ge", 0.0522, 0.6999, 0.1165], ["O", 0.4346, 0.5653, 0.1437], ["Ge", 0.5103, 0.5305, 0.8727], ["Ge", 0.2696, 0.4606, 0.8883], ["O", 0.2654, 0.6952, 0.6613], ["O", 0.9855, 0.4734, 0.7837], ["O", 0.2784, 0.6803, 0.3062], ["O", 0.2875, 0.4205, 0.0246], ["Ge", 0.0129, 0.3441, 0.1128], ["Ge", 0.7598, 0.8565, 0.7446], ["O", 0.6544, 0.1393, 0.9521], ["O", 0.5856, 0.4579, 0.9707], ["O", 0.4337, 0.8303, 0.7188], ["O", 0.6565, 0.7617, 0.7139], ["O", 0.9261, 0.2271, 0.1259], ["Ge", 0.4314, 0.9098, 0.396], ["O", 0.8745, 0.107, 0.9544], ["O", 0.0897, 0.0755, 0.0745], ["O", 0.7383, 0.804, 0.2305], ["O", 0.7672, 0.378, 0.768], ["O", 0.7236, 0.8057, 0.4491], ["O", 0.2965, 0.0083, 0.784], ["O", 0.1197, 0.2755, 0.1886], ["O", 0.0492, 0.6884, 0.7335], ["O", 0.2128, 0.5884, 0.872], ["O", 0.8471, 0.2221, 0.3504], ["O", 0.0574, 0.7727, 0.5042], ["Ge", 0.7262, 0.4508, 0.0092], ["Ge", 0.5375, 0.1359, 0.4393], ["Ge", 0.6378, 0.7946, 0.3305], ["O", 0.8515, 0.5457, 0.3458], ["O", 0.2035, 0.813, 0.8568], ["O", 0.9683, 0.4503, 0.1884], ["O", 0.9496, 0.5815, 0.5507], ["O", 0.8726, 0.7986, 0.6168], ["O", 0.1257, 0.8092, 0.1787], ["Ge", 0.6864, 0.8121, 0.0967], ["Ge", 0.831, 0.2651, 0.7138], ["Ge", 0.5326, 0.6026, 0.4587], ["Ge", 0.7786, 0.1854, 0.029], ["O", 0.4282, 0.044, 0.4403], ["O", 0.9257, 0.6737, 0.1796], ["O", 0.0935, 0.5719, 0.3732], ["O", 0.4882, 0.9617, 0.9111], ["O", 0.7819, 0.3236, 0.0028], ["O", 0.1278, 0.9834, 0.4527], ["O", 0.9347, 0.9101, 0.0339], ["O", 0.3309, 0.7648, 0.095], ["O", 0.7267, 0.1577, 0.1557], ["O", 0.4908, 0.4791, 0.4007], ["Ge", 0.518, 0.3607, 0.3326], ["Ge", 0.192, 0.6921, 0.7789], ["Ge", 0.9904, 0.0256, 0.9774], ["Ge", 0.9877, 0.706, 0.6062], ["O", 0.7536, 0.1519, 0.7412], ["O", 0.2871, 0.8549, 0.5243], ["O", 0.4306, 0.6372, 0.5505], ["O", 0.0112, 0.1717, 0.4994], ["O", 0.4478, 0.3501, 0.203], ["O", 0.0317, 0.3747, 0.98], ["O", 0.482, 0.8275, 0.4993], ["Ge", 0.1717, 0.9359, 0.7984], ["Ge", 0.7148, 0.2118, 0.2844], ["O", 0.0117, 0.0688, 0.2833], ["O", 0.6545, 0.5893, 0.5434], ["Ge", 0.432, 0.9578, 0.776], ["O", 0.8134, 0.5301, 0.9325], ["Ge", 0.044, 0.1528, 0.1816], ["Ge", 0.4407, 0.6801, 0.0675], ["O", 0.5886, 0.5497, 0.7605], ["O", 0.8302, 0.2931, 0.5757], ["O", 0.3179, 0.8978, 0.2989], ["O", 0.1052, 0.9184, 0.6696]]}, "run_times": ["r²SCAN and HSE06 on the channel's crystal in our DFT code (8 atoms): 8 s on 16 vCPUs (Intel Xeon).", "melt, quench and vibrations of the glass with PET-MAD, 6 runs (114 atoms): 2,234 to 2,953 s each on 4 vCPUs (AMD EPYC).", "r²SCAN relaxation of the glass in our DFT code, 6 runs (114 atoms): 148 to 634 s each on 16 vCPUs (AMD EPYC, Intel Xeon).", "levels of the glass in our DFT code, once with HSE06 and twice with dielectric-dependent PBE0, 6 runs (114 atoms): 408 to 4,064 s each on 16 vCPUs (AMD EPYC, Intel Xeon).", "melt and quench of the insulator on the channel with PET-MAD, 10 runs (285 atoms): 1,454 to 3,726 s each on 16 vCPUs (AMD EPYC).", "r²SCAN relaxation of the stack in our DFT code, 10 runs (381 atoms): 184 to 346 s each on 16 vCPUs (AMD EPYC)."]}